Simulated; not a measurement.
{"formula": "NaMnHfS3", "space_group": "P2_1/m", "property": "band gap", "method": {"name": "HSE06, without phonons or spin–orbit coupling", "program": "dft", "known_error": "In our tests HSE06 left no gap in two magnets that are measured to have one of about 1 eV or more."}, "notes": ["The calculation keeps the crystal's symmetry, so it could miss a gap that needs orbitals or charges to order, or atoms to pair.", "The remaining notes are on the crystal's structure and ground state.", "Without a U, r²SCAN can turn an insulating sulfide or selenide with moments into a metal, as r²SCAN did GaV₄S₈ in our tests, though most such metals had no gap in HSE06 either.", "r²SCAN can give a metal moments that are too large, or that the real one lacks, and can choose the wrong order."], "structure": {"cell": {"a": 7.855, "b": 3.746, "c": 8.872, "beta": 107.3}, "sites": [["Na", "2e", 0.1948, 0.25, 0.2202], ["Mn", "2e", 0.082, 0.25, 0.6061], ["Hf", "2e", 0.6628, 0.25, 0.1436], ["S", "2e", 0.114, 0.25, 0.873], ["S", "2e", 0.5578, 0.25, 0.8422], ["S", "2e", 0.7733, 0.25, 0.4603]], "relaxed_in": "r²SCAN", "starting_structure": "a guess, made by putting other elements into a known structure and scaling its cell"}, "values": {"band_gap_eV": 0.0}, "ground_state": {"method": "r²SCAN", "program": "dft", "energy_above_hull_meV_per_atom": 84, "band_gap_eV": 0.0, "band_gap_with_spin_orbit_eV": 0.0, "magnetic_order": "antiferromagnetic"}, "notes_on_the_results": {"notes": ["The valence and conduction bands overlap, by at least 0.33 eV."]}, "run_times": {"this_property": ["HSE06 single point with band energies, 2 runs (24 atoms, 32 k-points, bands at 11 k-points, spin-polarised): 2.1 to 2.6 min each on 32 vCPUs (Intel Xeon).", "PBEsol+U single point, 2 runs (24 atoms, 8 k-points, spin-polarised): 17 to 19 s each on 4 vCPUs (Intel Xeon).", "PBEsol+U search for the lowest filling of the orbitals (24 atoms, 8 k-points, spin-polarised, light settings): 19 s on 4 vCPUs (Intel Xeon).", "Together these used 2.6 vCPU-hours."]}}